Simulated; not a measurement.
{"formula": "La5AgS8", "space_group": "I-4", "property": "piezoelectric response", "method": {"name": "r²SCAN, from the Berry phases and stresses of strained cells, the Born charges and the vibrations at Γ, at 0 K", "program": "dft", "known_error": "In our tests of r²SCAN on three crystals like wurtzite, d₃₃ was 2 to 20% from the measured one, and a soft crystal's coefficients, or those whose electrons' and atoms' parts largely cancel, can be much further off."}, "notes": ["The coefficients are the independent ones of one domain, in Voigt's notation, with x along a and y in the plane of a and b. e is for a held strain, and d for a free crystal. Both change sign in the inverted crystal.", "The remaining notes are on the crystal's structure and ground state.", "r²SCAN puts Cu's and Ag's filled d levels too high, so such a compound's gap is typically 0.6 to 1.1 eV too narrow, and can close."], "caution": "Some of these results are doubtful; see the notes after them.", "structure": {"cell": {"a": 8.705, "c": 8.793}, "sites": [["Ag", "2a", 0, 0, 0], ["La", "2c", 0, 0.5, 0.25], ["La", "8g", 0.1331, 0.2508, 0.6322], ["S", "8g", 0.0677, 0.319, 0.9534], ["S", "8g", 0.0773, 0.1829, 0.3165]], "relaxed_in": "r²SCAN", "starting_structure": "a calculated one from the Materials Project"}, "values": {"largest_longitudinal_e_C_per_m2": null, "largest_longitudinal_d_pC_per_N": null, "largest_shear_d_pC_per_N": null, "size_of_hydrostatic_d_pC_per_N": null, "largest_longitudinal_g_mV_m_per_N": null, "largest_thickness_coupling_k2_percent": null, "largest_shear_thickness_coupling_k2_percent": null, "largest_clamped_film_e31f_C_per_m2": null, "largest_harvesting_figure_GPa": null, "e_C_per_m2": null, "d_pC_per_N": null}, "ground_state": {"method": "r²SCAN", "program": "dft", "energy_above_hull_meV_per_atom": 28, "magnetic_order": "none"}, "notes_on_the_results": {"notes": ["The numbers that follow are only as calculated, and are too unsure to count as results. A small error in the forces would change the coefficients e by more than a quarter, mostly through the vibration at 17 cm⁻¹. That vibration's kinetic energy is 87% Ag.", "Piezoelectric stress coefficients, with x along a and y in the plane of a and b: e₁₄ = −0.22, e₁₅ = 0.29, e₃₁ = −0.50 and e₃₆ = −0.70 C/m². Strain coefficients, for a free crystal, as calculated but too unsure to count: d₁₄ = −7.9, d₁₅ = 10.1, d₃₁ = −13.8 and d₃₆ = −46.2 pC/N.", "Elastic constants, with the atoms free and no field: C₁₁ = 113, C₁₂ = 47.7, C₁₃ = 44.3, C₃₃ = 130, C₄₄ = 28.5, C₆₆ = 20.3 and C₁₆ = −8.7 GPa.", "The longitudinal e is largest in size along (x, y, z) = (0.56, 0.60, 0.58), at −0.44 C/m². Of that, −0.13 comes from the electrons with the atoms held, and −0.31 from the atoms' shifts.", "A plate's most nearly longitudinal thickness vibration has a coupling k² of up to 0.7%, with the plate's normal along (x, y, z) = (0.59, 0.59, 0.55). Along it, the static permittivity with the cell held is 28.1, and the stiffness against stretching is 104 GPa. A shear thickness vibration's k² is too unsure to count as a result, since a small error in the forces would change it by more than a quarter.", "A clamped film's transverse coefficient e₃₁,f is too unsure to count as a result, since a small error in the forces would change it by more than a quarter.", "The strain coefficients d are too unsure to count one by one, since together they would change by more than a quarter with C₁₁, C₂₂, … C₆₆ each 1 GPa stiffer and the vibrations stiffer by their likely error. Most of that change comes from the vibrations, the lowest of which is at 17 cm⁻¹. So stiffened, the largest longitudinal d would be 8.5 pC/N and the largest shear coefficient would be 32.0 pC/N. A plate's largest voltage coefficient g is less sensitive, and is 44.9 mV m/N in size, with the field along (x, y, z) = (0.62, 0.55, 0.55). The crystal isn't polar, so an equal pressure on all sides gives no polarisation.", "Those oversensitive figures came out as follows: the shear k² 4.0%, e₃₁,f 1.03 C/m², e₃₁,f²/ε 4.1 GPa, the largest longitudinal d 12.0 pC/N and the largest shear coefficient 53.8 pC/N.", "The lowest vibration at Γ, at 17 cm⁻¹, is too near zero to tell whether the crystal would distort."]}, "run_times": {"this_property": ["r²SCAN DFPT Γ-point phonons, permittivity and Born charges with their ground state (14 atoms, 45 k-points, further k-points of its own for the field's response): 84 s on 4 vCPUs (AMD EPYC 9R45).", "r²SCAN DFPT Γ-point phonons with their ground state (14 atoms, 192 k-points): 4.8 min on 16 vCPUs (AMD EPYC).", "r²SCAN single point with Berry-phase polarisation, 5 runs (14 atoms, 4×4×4 k-mesh): 23 to 56 s each on 4 vCPUs (AMD EPYC), summing to 3.4 min.", "Together these used 97 vCPU-minutes."]}}